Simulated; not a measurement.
{"material": "amorphous SiO₂/largely crystalline HfO₂ with an oxide layer of Ra, at 3.6×10¹⁴ cations/cm²", "family": "thinner and thicker dipole layers between amorphous silica and largely crystalline hafnia", "design": {"dopant": "Ra", "codopant": null, "share": 50, "cations": 4}, "added_cations_1e14_per_cm2": {"Ra": 3.63}, "method": "Learned potentials made this structure. NEP89 quenched the two films, and PET-MAD relaxed them, and then, with every mass set to 25 u, melted the middle of the stack at 5000 K, held it at 3200 K for 4.5 ps, cooled it to 1400 K in 9 ps and then to 100 K, and relaxed it. r²SCAN at 500 eV (PAW, Γ point, dipole correction) then relaxed it for up to 12 steps, towards 0.12 eV/Å. Atoms tagged 0 stayed where the potentials put them, and those tagged 2 moved as one body. The undoped stacks' and crystalline oxides' values were calculated beforehand in the DFT code, with the same PAW files. A threshold shift is the vacuum step of a blank, which is the same stack with a layer of HfO₂, less this stack's. The blank's layer has as many cations as this one. What HSE06 adds to the blank is taken from a blank with eight. No cell was tested for whether bonds still join the silica to the hafnia.", "check_against_measurements": "At this dose the method failed its check. With La, Al and Y, mean shifts from the blank were 0.165 V off, where predicting no shift gives 0.166, though the three came out in the measured order. From the stack with no layer, which wasn't the check's zero, they were 0.05 V off. The measured values were interpolated or scaled from other doses, and the other elements and quantities are unchecked at this one. No measured shift was compared for Ra.", "limits": "There is no silicon channel, gate metal or fixed charge, and the layer was put at the interface by hand. The potentials have no explicit long-range electrostatics. PET-MAD's energies favour large dipoles more than r²SCAN's do, so it probably exaggerates differences between layers. The slab's free faces can set its gap. The melt's height is fixed by an assumed volume for each oxide, which the added thickness mostly repeats.", "note": "This is one small glass. Its step scatters from glass to glass by 0.6 to 1.2 V, depending on the layer, so only the mean of many is a prediction. A state's shares are as the DFT code divides it among the atoms, and another division would give other shares.", "zero_of_the_shifts": "The blank only adds HfO₂ to HfO₂, which should shift nothing, yet its vacuum step lies 0.21 ± 0.05 V from that of the stack with no layer, for an unknown cause. So the zero of these shifts is unsure by about that much, and those from the blank were mostly more negative than the measured ones.", "threshold_shift_of_all_cells_V": {"mean": -0.875, "standard_error": 0.082, "cells": 128, "mean_from_the_stack_with_no_layer": -0.662}, "r2SCAN": {"vacuum_step_hafnia_less_silica_eV": 0.206, "slab_gap_eV": 3.806, "highest_filled_state_shares": {"Si": 0.0, "O": 0.88, "Hf": 0.03, "Ra": 0.08}, "lowest_empty_state_shares": {"Si": 0.19, "O": 0.71, "Hf": 0.04, "Ra": 0.06}, "threshold_shift_V": -1.751, "largest_force_left_eV_per_angstrom": 0.098, "dopants": {"Ra": {"effective_coordination_number": 5.56, "oxygen_bond_angstrom": 2.715, "share_of_its_oxygens_on_Si": 0.41, "share_of_its_oxygens_on_Hf": 0.71}}, "Si_O_Si_bridges": 46, "oxygens_on_one_Si": 4, "O_O_bonds": 0}, "structure_from_the_learned_potentials": {"cell_angstrom": [10.5, 10.5, 28.0], "elements": "Si O Si Si Si O O O O Si O O Si O O O O O Si O O Si O O Si Si O Si O Si O O O O Si O O Si O Si O O O Si Si O Si Si Si O Si O O O Si O O O O O O O O Si O O O O O Si O O O Hf Hf Hf Hf Hf Hf O Hf O Hf O O O O O Hf Hf O O O O Hf O O O Hf O O O O O Hf O O O O Hf Hf Hf Hf O O O O O O O O Hf O Hf O O O Hf O O O O Hf O O O O Hf O Hf O O Hf O O Ra O Ra Ra O Ra O", "tags": "11110110001110111110001100100110001001000111100100111100011001000011011112122121111121212221122221111212121121221211221111211221112211222222122211111111", "positions_angstrom": [[9.949, 7.727, 11.879], [8.86, 10.101, 11.555], [7.596, 9.037, 11.635], [2.216, 7.12, 9.284], [8.864, 7.868, 6.242], [10.154, 1.901, 11.674], [1.41, 5.817, 9.857], [5.533, 2.681, 6.58], [7.373, 4.471, 5.94], [2.384, 2.802, 8.796], [1.83, 7.184, 14.684], [9.278, 3.944, 10.236], [4.562, 5.856, 11.673], [10.433, 10.126, 8.471], [4.081, 9.86, 10.356], [8.696, 1.321, 9.607], [9.7, 7.776, 10.231], [3.321, 1.756, 9.611], [8.3, 7.508, 9.342], [9.747, 3.645, 5.291], [7.304, 3.575, 8.384], [9.928, 2.061, 5.671], [4.729, 7.491, 11.456], [0.427, 8.715, 12.77], [4.35, 5.27, 8.7], [6.373, 3.944, 7.09], [2.272, 8.086, 10.581], [0.784, 9.171, 7.459], [3.167, 4.187, 8.581], [1.414, 5.538, 11.458], [1.025, 4.005, 11.818], [6.188, 0.344, 5.561], [8.029, 0.079, 7.406], [1.421, 7.861, 8.144], [0.097, 3.194, 10.784], [2.064, 2.247, 7.332], [4.922, 0.519, 7.914], [6.091, 1.081, 11.912], [10.311, 8.581, 6.322], [8.949, 4.845, 6.073], [3.718, 6.763, 8.779], [0.198, 6.321, 12.176], [8.396, 7.859, 12.475], [8.505, 4.544, 8.936], [4.523, 0.68, 9.487], [1.906, 10.106, 6.775], [2.13, 1.106, 6.199], [8.798, 1.158, 11.187], [5.07, 1.144, 6.414], [5.334, 5.141, 7.431], [3.607, 8.648, 11.312], [6.394, 9.932, 12.263], [5.82, 1.189, 10.313], [7.908, 5.946, 9.499], [7.746, 10.481, 5.801], [3.649, 1.097, 5.615], [9.071, 6.394, 5.568], [4.937, 5.121, 10.239], [5.24, 5.281, 12.963], [9.815, 1.931, 7.3], [0.899, 1.515, 5.2], [3.05, 8.982, 12.832], [9.45, 4.824, 7.63], [9.256, 0.728, 8.239], [8.181, 7.773, 7.728], [7.981, 8.925, 5.361], [2.909, 5.727, 12.02], [7.588, 1.798, 12.043], [8.751, 1.072, 5.084], [1.743, 8.523, 13.775], [7.246, 8.473, 10.149], [0.966, 2.827, 9.517], [0.036, 6.663, 17.19], [7.037, 9.232, 22.487], [5.311, 7.674, 17.557], [8.787, 6.648, 21.388], [5.285, 1.396, 21.386], [3.679, 5.188, 18.768], [5.285, 6.646, 21.389], [5.33, 6.5, 19.242], [7.067, 5.064, 18.755], [1.612, 9.093, 18.547], [8.701, 2.503, 17.504], [4.062, 6.098, 17.006], [1.784, 0.027, 22.857], [0.52, 3.748, 17.637], [0.04, 5.24, 20.909], [1.853, 6.067, 19.207], [0.036, 9.235, 22.488], [1.785, 6.646, 21.393], [0.033, 10.489, 20.904], [1.741, 1.084, 19.211], [1.873, 2.156, 15.375], [3.534, 10.484, 20.902], [0.036, 3.983, 22.49], [7.037, 2.51, 21.098], [1.784, 2.833, 22.913], [5.219, 9.124, 18.984], [8.685, 7.793, 17.571], [3.246, 3.538, 17.747], [7.087, 6.44, 17.2], [8.787, 8.084, 22.915], [10.419, 1.172, 17.26], [5.285, 0.025, 22.858], [6.954, 10.343, 18.766], [0.037, 7.765, 21.098], [6.975, 3.722, 17.221], [6.996, 1.225, 17.299], [8.784, 0.026, 22.862], [3.447, 10.144, 18.77], [8.787, 1.397, 21.388], [3.536, 9.233, 22.486], [10.427, 10.327, 18.756], [1.786, 8.086, 22.916], [3.598, 0.993, 17.324], [6.957, 8.938, 17.118], [7.038, 10.483, 20.902], [3.535, 7.759, 21.1], [5.286, 1.136, 19.265], [8.728, 9.143, 19.019], [10.151, 9.114, 16.827], [5.255, 2.52, 17.62], [0.036, 2.517, 21.095], [1.769, 2.199, 17.335], [1.67, 9.579, 15.02], [7.037, 7.759, 21.099], [8.783, 5.275, 22.86], [1.465, 8.167, 16.678], [8.815, 4.008, 18.906], [8.784, 6.504, 19.201], [5.286, 2.833, 22.912], [3.532, 5.232, 20.906], [0.009, 5.284, 18.739], [5.343, 3.97, 19.078], [7.034, 5.233, 20.904], [3.535, 2.51, 21.099], [5.284, 5.274, 22.862], [3.535, 3.981, 22.49], [8.788, 2.834, 22.915], [1.783, 1.398, 21.384], [4.957, 2.808, 15.656], [5.286, 8.084, 22.913], [7.036, 3.981, 22.488], [1.786, 5.276, 22.869], [8.933, 2.747, 15.57], [6.942, 3.975, 14.5], [3.566, 8.71, 17.019], [4.257, 0.312, 14.883], [3.052, 4.591, 14.857], [5.087, 1.707, 12.916], [10.242, 0.917, 14.529], [8.752, 1.16, 19.238]]}, "structure_after_r2SCAN": {"cell_angstrom": [10.5, 10.5, 28.0], "elements": "Si O Si Si Si O O O O Si O O Si O O O O O Si O O Si O O Si Si O Si O Si O O O O Si O O Si O Si O O O Si Si O Si Si Si O Si O O O Si O O O O O O O O Si O O O O O Si O O O Hf Hf Hf Hf Hf Hf O Hf O Hf O O O O O Hf Hf O O O O Hf O O O Hf O O O O O Hf O O O O Hf Hf Hf Hf O O O O O O O O Hf O Hf O O O Hf O O O O Hf O O O O Hf O Hf O O Hf O O Ra O Ra Ra O Ra O", "tags": "11110110001110111110001100100110001001000111100100111100011001000011011112122121111121212221122221111212121121221211221111211221112211222222122211111111", "positions_angstrom": [[9.956, 7.784, 11.846], [8.874, 10.106, 11.479], [7.594, 9.073, 11.601], [2.221, 7.129, 9.284], [8.864, 7.868, 6.242], [10.203, 1.895, 11.645], [1.394, 5.838, 9.838], [5.533, 2.681, 6.58], [7.373, 4.471, 5.94], [2.384, 2.802, 8.796], [1.812, 7.367, 14.642], [9.294, 3.958, 10.229], [4.569, 5.939, 11.631], [10.433, 10.126, 8.471], [4.08, 9.904, 10.312], [8.716, 1.355, 9.588], [9.696, 7.784, 10.191], [3.35, 1.788, 9.602], [8.289, 7.511, 9.343], [9.747, 3.645, 5.291], [7.304, 3.575, 8.384], [9.928, 2.061, 5.671], [4.725, 7.562, 11.365], [0.432, 8.803, 12.677], [4.35, 5.27, 8.7], [6.373, 3.944, 7.09], [2.27, 8.132, 10.542], [0.784, 9.171, 7.459], [3.167, 4.187, 8.581], [1.413, 5.585, 11.449], [1.029, 4.052, 11.796], [6.188, 0.344, 5.561], [8.029, 0.079, 7.406], [1.421, 7.861, 8.144], [0.118, 3.211, 10.787], [2.064, 2.247, 7.332], [4.922, 0.519, 7.914], [6.134, 1.133, 11.857], [10.311, 8.581, 6.322], [8.949, 4.845, 6.073], [3.718, 6.763, 8.779], [0.186, 6.369, 12.147], [8.4, 7.9, 12.434], [8.504, 4.548, 8.944], [4.552, 0.714, 9.486], [1.906, 10.106, 6.775], [2.13, 1.106, 6.199], [8.841, 1.17, 11.168], [5.07, 1.144, 6.414], [5.334, 5.141, 7.431], [3.597, 8.709, 11.277], [6.408, 9.985, 12.22], [5.884, 1.204, 10.245], [7.895, 5.947, 9.49], [7.746, 10.481, 5.801], [3.649, 1.097, 5.615], [9.071, 6.394, 5.568], [4.954, 5.143, 10.224], [5.28, 5.464, 12.929], [9.815, 1.931, 7.3], [0.899, 1.515, 5.2], [3.057, 9.088, 12.771], [9.45, 4.824, 7.63], [9.256, 0.728, 8.239], [8.181, 7.773, 7.728], [7.981, 8.925, 5.361], [2.916, 5.795, 11.964], [7.642, 1.822, 12.016], [8.751, 1.072, 5.084], [1.739, 8.668, 13.708], [7.232, 8.484, 10.122], [0.971, 2.829, 9.51], [0.042, 7.028, 17.094], [7.065, 9.606, 22.364], [5.339, 8.068, 17.443], [8.815, 7.022, 21.265], [5.313, 1.771, 21.262], [3.703, 5.571, 18.632], [5.313, 7.02, 21.266], [5.349, 6.888, 19.12], [7.088, 5.445, 18.61], [1.625, 9.462, 18.437], [8.745, 2.899, 17.391], [4.055, 6.52, 16.905], [1.812, 0.401, 22.733], [0.57, 4.124, 17.56], [0.068, 5.614, 20.785], [1.879, 6.464, 19.086], [0.064, 9.609, 22.364], [1.813, 7.021, 21.269], [0.06, 10.863, 20.78], [1.771, 1.448, 19.109], [1.903, 2.409, 15.302], [3.562, 10.858, 20.778], [0.064, 4.357, 22.366], [7.065, 2.884, 20.974], [1.811, 3.207, 22.79], [5.257, 9.504, 18.874], [8.705, 8.171, 17.459], [3.274, 3.936, 17.594], [7.104, 6.842, 17.084], [8.815, 8.458, 22.791], [10.459, 1.537, 17.184], [5.313, 0.399, 22.735], [6.99, 10.729, 18.643], [0.065, 8.139, 20.974], [7.017, 4.101, 17.089], [7.044, 1.6, 17.18], [8.812, 0.4, 22.739], [3.476, 10.507, 18.657], [8.815, 1.771, 21.264], [3.564, 9.607, 22.363], [10.452, 10.697, 18.655], [1.814, 8.461, 22.793], [3.631, 1.376, 17.262], [6.996, 9.335, 17.008], [7.066, 10.857, 20.779], [3.563, 8.133, 20.977], [5.334, 1.516, 19.151], [8.762, 9.519, 18.908], [10.179, 9.473, 16.693], [5.298, 2.891, 17.485], [0.063, 2.891, 20.971], [1.804, 2.561, 17.243], [1.655, 9.79, 14.875], [7.065, 8.134, 20.975], [8.811, 5.649, 22.736], [1.48, 8.487, 16.606], [8.843, 4.408, 18.787], [8.798, 6.887, 19.086], [5.314, 3.207, 22.788], [3.56, 5.606, 20.783], [0.034, 5.659, 18.629], [5.366, 4.363, 18.934], [7.061, 5.608, 20.78], [3.563, 2.884, 20.975], [5.312, 5.648, 22.738], [3.562, 4.355, 22.366], [8.815, 3.208, 22.792], [1.811, 1.773, 21.26], [4.994, 3.098, 15.548], [5.314, 8.458, 22.789], [7.064, 4.355, 22.364], [1.814, 5.65, 22.745], [9.048, 3.106, 15.487], [7.004, 4.05, 14.281], [3.586, 9.116, 16.914], [4.069, 0.675, 14.808], [3.124, 4.875, 14.831], [5.121, 1.852, 12.768], [10.208, 1.083, 14.571], [8.779, 1.539, 19.129]]}, "run_times": ["melt and quench of 2 cells with the learned potential PET-MAD, 64 runs (152 atoms): 1,861 to 4,522 s each on 4 vCPUs (AMD EPYC, Intel Xeon).", "r²SCAN relaxation, 128 runs (152 atoms): 225 to 1,373 s each on 16 vCPUs (AMD EPYC, Intel Xeon).", "HSE06 single point, 4 runs (152 atoms): 377 to 443 s each on 16 vCPUs (AMD EPYC)."]}